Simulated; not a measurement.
{"formula": "Rb5AmO4", "space_group": "Pmmn", "property": "refractive index and optical absorption", "method": {"name": "r²SCAN+rVV10 by independent particles, moved to HSE06's gap, without excitons, local fields, phonons or spin–orbit coupling", "program": "dft", "known_error": "We have no test on magnets, and in our tests on 54 other crystals with direct gaps over 1.2 eV, it missed the refractive index measured below the gap by 3% on average."}, "notes": ["Spin–orbit coupling, which is left out, splits a partly filled f shell, and may change the gap and this spectrum markedly.", "The onsets share the error of HSE06's gap. We have no test on such magnets, and in our tests on four magnetic dioxides of actinides HSE06 missed the measured gap by 0.3 eV on average.", "The remaining notes are on the crystal's structure and ground state.", "Nearly all the compounds of Am from which the hull is built are copies of like elements' compounds, so a missing competing phase is likelier than usual.", "A partly filled 5f shell has several states in r²SCAN, and a calculation can end in one that is up to 0.1 eV per atom above the lowest, with another gap and another ranking of the magnetic orders. In our tests against measurement, r²SCAN bound trivalent americium too weakly, by about 0.8 eV for each Am atom, and tetravalent by 0.4. So it can make americium divalent where it really isn't.", "The ground state's moments on americium are the spins alone, without the orbital moments that spin–orbit coupling brings. In trivalent americium, the usual kind, the orbital moment cancels the spin, so americium may really have no moment.", "r²SCAN puts the filled 5f levels of americium too high and the empty ones too low, so the real gap may be much wider than r²SCAN's, as it was by 1.5 to 2 eV in our tests of three dioxides.", "With spin–orbit coupling a gap in r²SCAN+rVV10 is usually too narrow, so it needn't be nearer the real one than the gap without.", "r²SCAN+rVV10 can choose the wrong magnetic order, or give one to a crystal that really has none."], "caution": "Some of these results are doubtful; see the notes after them.", "values": {"refractive_index_at_long_wavelengths": 1.79, "electronic_permittivity": 3.19, "refractive_index_at_589_nm": 1.95, "refractive_index_at_589_nm_by_polarisation": {"along a": 1.93, "along b": 1.98, "along c": 1.95}, "birefringence_at_long_wavelengths": 0.021, "birefringence_at_589_nm": 0.054, "abbe_number": null, "onset_of_direct_absorption_at_1_per_μm_eV": 2.1, "onset_above_band_gap_eV": 0.28, "onset_of_direct_absorption_at_10_per_μm_eV": 3.78, "direct_absorption_at_589_nm_per_μm": 1.2, "efficiency_of_an_ideal_solar_cell_0.5_μm_thick_by_direct_absorption_percent": 17.7}, "structure": {"origin_choice": 2, "cell": {"a": 8.613, "b": 8.971, "c": 6.451}, "sites": [["Rb", "2a", 0.25, 0.25, 0.1583], ["Rb", "8g", 0.016, 0.5617, 0.2568], ["Am", "2b", 0.25, 0.75, 0.7705], ["O", "4e", 0.25, 0.5433, 0.9601], ["O", "4f", 0.5236, 0.25, 0.3812]], "relaxed_in": "r²SCAN+rVV10", "starting_structure": "a guess, made by putting other elements into another crystal's structure, with its cell estimated from like compounds, by learned potentials and a fit to DFT's volumes"}, "ground_state": {"method": "r²SCAN+rVV10", "program": "dft", "energy_above_hull_meV_per_atom": 11, "magnetic_order": "antiferromagnetic"}, "notes_on_the_results": {"notes": ["Every transition is moved up by 1.36 eV, which makes the least direct gap 1.81 eV, as in HSE06. That is also its band gap.", "The transition across r²SCAN+rVV10's least direct gap is forbidden or nearly so: its Kane energy 2|p|²/m is under 0.01 eV. No transition at that point up to 3.0 eV higher has a mean Kane energy of 1 eV.", "The polarisations' onsets lie close together: their spread, from where one reaches 1 per μm to where all do, is 0.02 eV.", "Up to 9 eV, the mean ε₂, smoothed by 0.1 eV, has 5 peaks, of which the lowest in energy and the most prominent are 0.47 at 2.3 eV, 0.97 at 3.9 eV, 1.8 at 5.6 eV and 2.6 at 6.8 eV.", "Light of 589 nm lies above the direct gap, so the index there is the real part of a complex one, which we haven't tested and which can change fast with the wavelength. The mean index doesn't rise from 656 nm to 486, where it is 1.88 and 1.85, so it has no Abbe number.", "Sunlight (AM1.5G) offers 19.3 mA/cm² above the band gap of 1.81 eV, of which a film 500 nm thick on a mirror, with no reflection at its front, absorbs 12.8. With only the radiative loss of a perfect absorber with that gap, a film's efficiency would be 17.7%. That is as uncertain as the absorption near the edge.", "The shift exceeds the gap that it corrects, so the strength of the absorption near the edge is uncertain. Where that absorption is strong, the index is uncertain too, even at long wavelengths. In a magnet one shift for all transitions is crude, and those within an ion's own shell, which colour many such crystals, are missing. With Am, spin–orbit coupling could lower the edge by anything from almost nothing to about 1.2 eV, and no value from this spectrum is corrected for that. If p, d or f levels of Am form a band edge, spin–orbit coupling mixes them, which can brighten a weak or forbidden transition, though not one that parity forbids. r²SCAN+rVV10 misplaces the f levels of Am, so the transitions from or to them are unreliable.", "The remaining notes are on the crystal's structure and ground state.", "The ground state's band edges weren't searched for again with spin–orbit coupling, so its gap with that may be too wide."]}, "run_times": {"this_property": ["HSE06 single point with band energies, 2 runs (40 atoms, 8 k-points, bands at 4 k-points, spin-polarised): 16 to 29 min each on 32 vCPUs (Intel Xeon).", "PBEsol+U single point, 2 runs (40 atoms, 4 k-points, spin-polarised): 62 s to 1.9 min each on 4 vCPUs (Intel Xeon).", "PBEsol+U search for the lowest filling of the orbitals (40 atoms, 4 k-points, spin-polarised, light settings): 4.9 min on 16 vCPUs (Intel Xeon).", "r²SCAN+rVV10 single point with independent-particle optics, 2 runs (40 atoms, 48 k-points, spin-polarised): 3.9 min (1 k-point for the optics, 98 empty bands) and 69 min (229 empty bands, k·p interpolation between the k-points) on 16 vCPUs (Intel Xeon).", "Together these used 45 vCPU-hours."]}}